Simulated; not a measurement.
{"formula": "Ba2YScTe5", "space_group": "Cmc2_1", "property": "relaxed structure and formation energy", "method": {"name": "r²SCAN+rVV10", "program": "dft"}, "notes": ["A learned potential took the relaxation's first steps, and DFT finished it. No distortion of lower symmetry was looked for, except any that an order of spins or orbitals brings, so the crystal may be unstable against one.", "The values with spin–orbit coupling rest on a further run, with no atom moved. All the others leave it out.", "The hull is built from a list of measured and predicted phases of these elements, in the same method. Most of those were relaxed by a learned potential and then loosely by DFT, which in a few left the potential's cell as it was.", "In our tests the cohesive energies of 22 transition metals missed by 0.4 eV per atom on average, and a compound carries its elements' errors in proportion.", "A label such as Ba1 counts that element's sites, in the structure's order.", "The formation energy is relative to bcc Ba, hcp Y (ferromagnetic in r²SCAN+rVV10, unlike the real metal; the moments lower that metal by about 40 meV per Y atom), hcp Sc (ferromagnetic in r²SCAN+rVV10, unlike the real metal; the moments lower that metal by about 40 meV per Sc atom) and trigonal Te.", "Our list of phases has no other structure of this formula, so none was compared.", "The gap in r²SCAN+rVV10 is typically 20 to 30% too narrow, by our tests.", "With spin–orbit coupling a gap in r²SCAN+rVV10 is usually too narrow, so it needn't be nearer the real one than the gap without."], "values": {"formation_energy_eV_per_atom": -1.793, "energy_above_hull_meV_per_atom": 44, "cohesive_energy_eV_per_atom": 4.63, "band_gap_eV": 1.23, "gap_is_direct": false, "least_direct_gap_eV": 1.45, "density_g_per_cm3": 5.42, "volume_Å3_per_atom": 35.62, "magnetic_order": "none", "formation_energy_with_spin_orbit_eV_per_atom": -1.785, "band_gap_with_spin_orbit_eV": 1.07, "least_direct_gap_with_spin_orbit_eV": 1.29, "dimensions_of_bonding": 3, "is_polar": true, "nearest_neighbours_Å": {"Sc–Te": 2.75, "Y–Te": 3.08, "Ba–Te": 3.38}, "neighbours": {"Ba1": "8 Te at 3.38 to 3.84 Å", "Ba2": "8 Te (7 at 3.45 to 3.62 and 1 at 4.10 Å)", "Y": "6 Te (4 at 3.08 and 2 at 3.15 Å) [YTe₆ octahedron, angles 83 to 99°]", "Sc": "5 Te at 2.75 to 3.05 Å [ScTe₅ trigonal bipyramid]", "Te1": "2 Sc at 2.81 Å, 1 Y at 3.08 Å and 2 Ba at 3.60 and 4.10 Å", "Te2": "2 Y at 3.08 Å and 3 Ba (1 at 3.38 and 2 at 3.50 Å)", "Te3": "1 Sc at 3.03 Å, 2 Y at 3.15 Å and 3 Ba (1 at 3.57 and 2 at 3.84 Å)", "Te4": "1 Sc at 3.05 Å, 1 Y at 3.08 Å and 4 Ba at 3.62 Å", "Te5": "1 Sc at 2.75 Å and 4 Ba (2 at 3.44 and 2 at 3.45 Å)"}, "lowest_mixture_of_other_formulas": [{"formula": "BaSc2Te4", "space_group": "Pnma", "share_of_atoms": 0.389, "formation_energy_eV_per_atom": -1.666, "structure_is_from": "the Materials Project"}, {"formula": "BaY2Te4", "space_group": "Pnma", "share_of_atoms": 0.389, "formation_energy_eV_per_atom": -1.85, "structure_is_from": "the Materials Project"}, {"formula": "BaTe", "space_group": "Fm-3m", "share_of_atoms": 0.222, "formation_energy_eV_per_atom": -2.114, "structure_is_from": "the Materials Project"}], "energy_above_that_mixture_meV_per_atom": 44}, "structure": {"cell": {"a": 4.62, "b": 19.038, "c": 14.578}, "sites": [["Ba", "4a", 0, 0.1072, 0], ["Ba", "4a", 0, 0.1426, 0.379], ["Y", "4a", 0, 0.2112, 0.6706], ["Sc", "4a", 0, 0.472, 0.2385], ["Te", "4a", 0, 0.0517, 0.6336], ["Te", "4a", 0, 0.283, 0.031], ["Te", "4a", 0, 0.3226, 0.3101], ["Te", "4a", 0, 0.3726, 0.6889], ["Te", "4a", 0, 0.488, 0.9198]], "relaxed_in": "r²SCAN+rVV10", "before_relaxation": {"source": "a calculated one from the Alexandria database", "space_group": "Cmc2_1", "cell": {"a": 4.66, "b": 19.142, "c": 14.804}, "sites": [["Ba", "4a", 0, 0.1069, 0], ["Ba", "4a", 0, 0.1429, 0.3769], ["Y", "4a", 0, 0.2115, 0.6681], ["Sc", "4a", 0, 0.4713, 0.2369], ["Te", "4a", 0, 0.0516, 0.6328], ["Te", "4a", 0, 0.2833, 0.0297], ["Te", "4a", 0, 0.3223, 0.3058], ["Te", "4a", 0, 0.3729, 0.6876], ["Te", "4a", 0, 0.4885, 0.9169]]}}, "notes_on_the_results": {"notes": ["Through its 8 Te, Ba1 shares faces with 3 Ba, edges with 3 Ba, 3 Y and 4 Sc, and corners with 4 Ba and 3 Y. Through its 8 Te, Ba2 shares faces with 3 Ba and 1 Y, edges with 3 Ba, 2 Y and 2 Sc, and corners with 4 Ba, 2 Y and 3 Sc. Through its 6 Te, Y shares a face with 1 Ba, edges with 5 Ba, 2 Y and 2 Sc, and corners with 5 Ba and 1 Sc. Through its 5 Te, Sc shares edges with 6 Ba and 2 Y, and corners with 3 Ba, 1 Y and 2 Sc (Sc–Te–Sc 111°).", "No moments survive from a start with parallel spins.", "The band gap is indirect, from Γ to the zone-boundary point k = (0, 1, 0). The least direct gap lies at Γ. Here k is in the reciprocal axes of the conventional cell."], "on_the_method": {"known_error": "On compounds with a large volume per atom in our tests, it missed measured formation enthalpies by 0.06 eV per atom and volumes by 1.7% on average. Its competing phases and elements may have used any of our builds. Put on one zero, their energies agreed within 0.13 meV per atom in nine of ten, but about one magnetic run in fifty ended in another state."}}, "run_times": {"relaxation_and_ground_state": ["The learned potential PET-MAD, first guess at the structure, which DFT may not use (18 atoms): 19 s on 4 vCPUs (AMD EPYC).", "r²SCAN+rVV10 single point, 2 runs (18 atoms): 14 s (10 k-points) and 44 s (20 k-points, spin-polarised) on 4 vCPUs (AMD EPYC).", "r²SCAN+rVV10 relaxation, 2 runs (18 atoms): 23 s (80 k-points, 2 steps) and 25 s (20 k-points, 7 steps) on 16 vCPUs (AMD EPYC).", "r²SCAN+rVV10 single point with band energies, 2 runs (18 atoms, 20 k-points): 13 s (bands at 8 k-points) and 16 s (bands at 28 k-points) on 16 vCPUs (AMD EPYC).", "r²SCAN+rVV10+SOC single point with band energies, 2 runs (18 atoms, 10 k-points): 28 s (bands at 10 k-points) and 41 s (with a search for the band edges over many further k-points) on 16 vCPUs (AMD EPYC).", "Together these used 44 vCPU-minutes."]}}